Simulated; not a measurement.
{"formula": "FrAsH", "space_group": "C2/m", "property": "electric field gradients and quadrupole couplings", "method": {"name": "r²SCAN+rVV10", "program": "dft", "known_error": "In our tests on 74 crystals, 83 quadrupole couplings of various elements lay typically 10% from the measured ones, and within 25% four times in five, though small ones can be far off."}, "notes": ["The gradients are for atoms at rest. Vzz is the tensor's principal value of largest size. A coupling is the size of eQVzz/h, for the isotope's tabulated quadrupole moment Q (Stone, IAEA, INDC(NDS)-0833, 2021).", "We haven't compared a gradient at Fr with measurement, so the known error doesn't cover it.", "Our tests had no ²H.", "The values leave out spin–orbit coupling.", "The remaining notes are on the crystal's structure and ground state.", "Nearly all the compounds of Fr from which the hull is built are copies of like elements' compounds, so a missing competing phase is likelier than usual."], "caution": "The crystal's structure or ground state is in some doubt; see the notes after the results.", "structure": {"cell": {"a": 12.036, "b": 5.817, "c": 5.01, "beta": 84.49}, "sites": [["Fr", "4i", 0.1363, 0, 0.1885], ["As", "4i", 0.4258, 0, 0.3436], ["H", "4i", 0.3334, 0, 0.58]], "relaxed_in": "r²SCAN+rVV10", "starting_structure": "a guess, made by putting other elements into another crystal's structure, with its cell estimated from like compounds, by learned potentials and a fit to DFT's volumes"}, "values": {"sites": {"Fr": {"Vzz_1e21_V_per_m2": 14.7, "asymmetry": 0.38}, "As": {"Vzz_1e21_V_per_m2": -34.7, "asymmetry": 0.35, "Vzz_axis": "along b", "isotope": "75As", "quadrupole_coupling_size_MHz": 261, "highest_NQR_line_MHz": 133}, "H": {"Vzz_1e21_V_per_m2": 1.36, "asymmetry": 0.12, "isotope": "2H", "quadrupole_coupling_size_MHz": 0.094, "highest_NQR_line_MHz": 0.073}}}, "ground_state": {"method": "r²SCAN+rVV10", "program": "dft", "energy_above_hull_meV_per_atom": 0, "magnetic_order": "none"}, "notes_on_the_results": {"notes": ["By Löwdin's projections, As's p orbital along the axis of Vzz holds 1.80 electrons, and the two across it 1.03 each on average. These counts move charge from anions to cations, so they compare only between sites with like neighbours, and to about 0.03 electron. In our tests such counts followed large changes of a gradient, but not always those of about 10%.", "The remaining notes are on the crystal's structure and ground state.", "At its size, the gap in r²SCAN+rVV10 is typically 20 to 40% too narrow, by our tests, and can be under half the real one."]}, "run_times": {"this_property": ["r²SCAN+rVV10 single point with electric field gradients (6 atoms, 216 k-points): 39 s on 4 vCPUs (Intel Xeon).", "r²SCAN+rVV10 single point (6 atoms, 216 k-points): 49 s on 4 vCPUs (Intel Xeon).", "Together these used 5.9 vCPU-minutes."]}}